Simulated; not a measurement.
{"guest": "Pt", "face": "NiSi₂(111)", "about": "Pt in place of Ni, from the face inwards. That bears on whether it gathers at the face of a growing film of NiSi2, or is buried in it. The face was cut from the crystal with a = 5.44 Å, with Si outermost.", "method": "Plane-wave PAW DFT in VASP 6.6.1, with its usual datasets at 450 eV. rev-vdW-DF2 made the structures, from the proposals of the learned potential PET-MAD. RPBE, BEEF-vdW and r²SCAN+rVV10 are single points on those, with all lengths scaled to each one's own lattice. The face is an ideal one, in a small cell with no other defect, and energies are electronic unless they say otherwise. The slab is Ni16Si32, 10.9 Å thick with its lowest 16 atoms held, in a cell of 0.51 nm² by 24.5 Å. Its k-mesh is 3×3 for structures and 5×5 for energies, which are extrapolated from a Gaussian smearing of 0.2 eV, and have a dipole correction. The slab's runs have no spin, and each state was tested for a magnet from one start in rev-vdW-DF2. Against rev-vdW-DF2's, lengths are +0.8% in RPBE, +0.3% in BEEF-vdW, -1.0% in r²SCAN+rVV10. The guest is counted from solid Pt, and the atom that it replaces from ferromagnetic solid Ni, which needn't be in equilibrium with this compound.", "search": "One Ni atom was replaced in each of 2 of its planes. At each site, PET-MAD relaxed 32 starts up to 1.5 Å off the site, and DFT the lowest one or two that stayed within 2.4 Å of it and left the other atoms on theirs. Any structure in which whole planes of the film had slid was set aside, even if lower, since these values are for the unfaulted film. The guest may be lower between the atoms, on top of the face, or where a neighbour has filled the site, none of which is sought here, and nor is any barrier.", "known_errors": ["Our check against measurements, mostly quoted ones, had only lone atoms in pure metals, with no halogen and only two on a lattice site. It added the interstitials' zero-point energies. For the deepest H's energy against the enthalpy of solution in the bulk, in 14 cases (H), rev-vdW-DF2 was off by a mean 0.11 eV (24% of their mean size), and by 21% in the changes between them, which met our mark. The first figure is 42% in RPBE, 52% in BEEF-vdW and 23% in r²SCAN+rVV10. For the face's state against the deepest, beside the enthalpy of segregation, in 15 cases (C, S, Si and H), rev-vdW-DF2 was off by a mean 0.29 eV (23% of their mean size), and by 56% in the changes between them, which missed our mark. The first figure is 25% in RPBE, 25% in BEEF-vdW and 30% in r²SCAN+rVV10. Those on a lattice site were off by 0.70 eV (50%) and 0.75 eV (79%), against measurements that we had marked beforehand as weak.", "In random samples, the differences between a case's states and tops moved by a mean 0.01 eV (1% of their mean size) and at most 0.10 eV, in 174 cases, with two more k-points each way in rev-vdW-DF2. Lone atoms' formation energies then moved by a mean 0.01 eV (1% of their mean size) and at most 0.14 eV, in 171 cases. The Bader charges' grid wasn't tested.", "Our DFT code, a second code with its own datasets, differed on the energies between states and tops by a mean 0.02 eV (1% of their mean size) and at most 0.14 eV, in 122 cases, and in r²SCAN+rVV10 by a mean 0.02 eV (1% of their mean size) and at most 0.15 eV, in 122 cases. It didn't repeat the formation energies.", "On lattice sites, a larger slab moved those differences in rev-vdW-DF2 by a mean 0.11 eV (13% of their mean size) and at most 0.53 eV, in 18 cases, and the formation energies by a mean 0.09 eV (5% of their mean size) and at most 0.59 eV, in 20 cases.", "Between the atoms, a larger slab moved those differences in rev-vdW-DF2 by a mean 0.08 eV (4% of their mean size) and at most 0.37 eV, in 9 cases, and the formation energies by a mean 0.05 eV (4% of their mean size) and at most 0.20 eV, in 9 cases.", "With three times the starts, on the same potential, 1 of 119 states and 1 of 15 tops were new or over 0.05 eV lower."], "sites": [{"site_under_the_outermost_atoms_Å": 0.7, "the_guest_lies": "in the site", "formation_energy_eV": {"rev-vdW-DF2": -0.12, "RPBE": -0.24, "BEEF-vdW": -0.07, "r²SCAN+rVV10": -0.11, "range": "0.17 eV, 126% of their mean size", "signs": "agree"}, "energy_over_that_at_3.8_Å_eV": {"rev-vdW-DF2": -0.13, "RPBE": -0.11, "BEEF-vdW": -0.13, "r²SCAN+rVV10": -0.15, "range": "0.04 eV, 31% of their mean size", "signs": "agree"}, "in_rev-vdW-DF2": {"move_off_the_site_Å": 0.11, "height_over_the_clean_face's_outermost_atoms_Å": -0.6, "nearest_neighbours_Å": {"Si": [2.43, 2.43, 2.43, 2.46, 2.46, 2.46, 2.47]}, "bader_charge_e": -1.85, "largest_move_of_a_film_atom_Å": 0.15, "it_and_its_neighbours_Å": "Pt 0.00 0.00 -0.60; Si 2.02 -1.16 0.10; Si 0.00 2.33 0.10; Si -2.02 -1.16 0.10; Si 2.00 1.16 -1.45; Si -2.00 1.16 -1.45; Si 0.00 -2.31 -1.45; Si 0.00 0.00 -3.08"}}, {"site_under_the_outermost_atoms_Å": 3.8, "the_guest_lies": "in the site", "formation_energy_eV": {"rev-vdW-DF2": 0.01, "RPBE": -0.13, "BEEF-vdW": 0.06, "r²SCAN+rVV10": 0.03, "range": "0.19 eV, of values near zero", "signs": "differ"}, "in_rev-vdW-DF2": {"move_off_the_site_Å": 0.06, "height_over_the_clean_face's_outermost_atoms_Å": -3.75, "nearest_neighbours_Å": {"Si": [2.46, 2.46, 2.46, 2.47, 2.47, 2.47, 2.5, 2.51]}, "bader_charge_e": -1.99, "largest_move_of_a_film_atom_Å": 0.2, "it_and_its_neighbours_Å": "Pt 0.00 0.00 -3.75; Si 2.00 -1.16 -2.92; Si 0.00 2.31 -2.92; Si -2.00 -1.16 -2.92; Si 2.00 1.15 -4.62; Si -2.00 1.15 -4.62; Si 0.00 -2.31 -4.62; Si 0.00 0.00 -6.25; Si 0.00 0.00 -1.24"}}], "run_times": ["rev-vdW-DF2 single points on a crystal at several volumes in VASP, 3 runs (1 to 3 atoms): 353 to 471 s each on 16 vCPUs (AMD EPYC, Intel Xeon).", "RPBE single points on a crystal at several volumes in VASP, 3 runs (1 to 3 atoms): 21 to 51 s each on 16 vCPUs (AMD EPYC).", "BEEF-vdW single points on a crystal at several volumes in VASP, 3 runs (1 to 3 atoms): 380 to 467 s each on 16 vCPUs (AMD EPYC).", "r²SCAN+rVV10 single points on a crystal at several volumes in VASP, 3 runs (1 to 3 atoms): 106 to 172 s each on 16 vCPUs (AMD EPYC).", "a search with the learned potential PET-MAD, 3 runs (48 atoms): 31 to 37 s each on 16 vCPUs (AMD EPYC).", "rev-vdW-DF2 relaxation of a slab in VASP, with the learned potential PET-MAD choosing the steps, 4 runs (48 atoms): 324 to 347 s each on 16 vCPUs (AMD EPYC, Intel Xeon).", "rev-vdW-DF2 single point on a slab in VASP, with Bader's charges by critic2, 3 runs (48 atoms): 316 to 401 s each on 16 vCPUs (AMD EPYC, Intel Xeon).", "RPBE, BEEF-vdW and r²SCAN+rVV10 single points on a slab in VASP, 3 runs (48 atoms): 1,190 to 1,618 s each on 16 vCPUs (AMD EPYC, Intel Xeon).", "rev-vdW-DF2 test for spin in VASP, 3 runs (48 atoms): 600 to 947 s each on 16 vCPUs (AMD EPYC, Intel Xeon)."]}